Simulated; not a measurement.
{"formula": "NiB", "space_group": "Cmcm", "property": "optical response and colour of a metal", "method": {"name": "r²SCAN", "program": "dft", "known_error": "In our tests on 21 metals, its reflectance near 633 nm missed the measured one by 4 percentage points in the median, but by 19 to 28 in copper, TiN and AuAl₂, and in an earlier test by 38 in VN."}, "notes": ["The spectrum is that of independent particles, without local fields or spin–orbit coupling. The free electrons' damping isn't calculated, but taken as 0.1 eV. The transitions between bands are smeared by 0.1 eV, and their lifetimes, which would smooth peaks and dips, are left out.", "A reflectance is a flat surface's at normal incidence, and the colour is that of its mirror reflection in daylight. They and ε are means over polarisations. The film is free-standing and has that mean ε, and the sunlight is AM1.5G. The sphere is far smaller than the wavelength, and a value for a range is a mean over photon energy. The dip is the lowest clear local minimum from 390 to 750 nm, and its place is only rough.", "The lowest plasmon is taken as the first energy at which ε₁ rises through zero with an ε₂ under 2, or under 5 if that zero is sharp. The strongest peak of energy loss can lie far higher. Over 8 eV ε₁ often grazes zero, so the plasmon can be many eV wide, and another zero could have counted. Its energy hasn't been tested against measurement."], "structure": {"cell": {"a": 2.917, "b": 7.308, "c": 2.964}, "sites": [["Ni", "4c", 0, 0.1467, 0.25], ["B", "4c", 0, 0.432, 0.25]], "relaxed_in": "r²SCAN", "starting_structure": "a measured one from the Crystallography Open Database"}, "values": {"unscreened_plasma_energy_of_free_electrons_eV": 5.11, "least_unscreened_plasma_energy_over_polarisations_eV": 4.35, "polarisation_of_plasmon_and_onset": "along c", "lowest_plasmon_eV": 23.29, "interband_onset_eV": null, "reflectance_percent": {"450 nm": 51, "550 nm": 52, "633 nm": 50, "650 nm": 49}, "permittivity_at_633_nm": {"ε1": 5.9, "ε2": 20}, "dip_in_reflectance": {"wavelength_nm": 750, "reflectance_percent": 45}, "interband_ε2": {"0.5 eV": 32, "0.75 eV": 26, "1 eV": 22, "1.25 eV": 17, "1.5 eV": 14, "2 eV": 20, "3 eV": 11, "5 eV": 7.7}, "colour_CIELAB": {"L*": 77, "a*": -2, "b*": 1, "C*": 2}, "sunlight_absorbed_by_an_opaque_piece_percent": 45, "daylight_through_a_10_nm_film_percent": 23, "width_of_hyperbolic_range_eV": 0.0, "absorption_of_a_small_sphere_in_water_um2_per_um3": {"400 to 700 nm": 16, "700 to 1350 nm": 7.5}, "mean_interband_ε2_from_800_to_2500_nm": 22}, "ground_state": {"method": "r²SCAN", "program": "dft", "energy_above_hull_meV_per_atom": 2, "magnetic_order": "none"}, "notes_on_the_results": {"notes": ["The free electrons' plasma energy is 5.11 eV (4.4 along a, 5.2 along b and 5.7 along c). The plasmon is given for light polarised along c, where the crystal conducts best. That polarisation's ε₁ first rises through zero at 1.52 eV, but with an ε₂ of 9.2 that is too damped to count as a plasmon. The lowest zero that is sharp, or has little loss, is the plasmon at 23.29 eV.", "Up to 8 eV, the mean ε₂ of the transitions between bands has local peaks of 21 at 2.1 eV and 11 at 6.9 eV. For light polarised along c, the ε₂ of the transitions between bands is already over 1 at 0.3 eV, the lowest energy that is looked at, so no onset is given. A clear window, in which it stays under 1 just above the plasmon, is looked for only where the plasmon lies under 5 eV.", "At 633 nm, depending on the polarisation, it reflects 54% along a, 50% along b and 47% along c, a contrast of 7 points.", "Between 0.5 and 5 eV, a small sphere of it in water absorbs with its most prominent peak at 1.47 eV, where its cross-section for each volume is 11 μm² per μm³ and ε is −1.7 + 9.4i for the polarisation that absorbs most. By 5 eV that cross-section has risen further, to 42. The sphere's plasmon needs ε₁ near −3.5 and a small ε₂.", "From 2.79 eV to 4.10 eV, ε₁ is negative for one polarisation and positive for another, and that is the widest of several such stretches. But to count as hyperbolic it has to be larger in size than ε₂ in both, and no such range is 0.05 eV wide. Within that stretch it comes nearest at 3.44 eV, where ε is −3.7 + 10i along a, 3.7 + 9.6i along b and 2.0 + 8.9i along c."]}, "run_times": {"this_property": ["r²SCAN single point with independent-particle optics (4 atoms, 1,944 k-points, 23 empty bands): 3.0 min on 4 vCPUs (AMD EPYC)."]}}